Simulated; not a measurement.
{"formula": "Au2P2Se6", "space_group": "C2/m", "property": "band gap", "method": {"name": "HSE06, without phonons or spin–orbit coupling, but for the values that name the coupling", "program": "dft", "known_error": "In our tests HSE06 closed several narrow gaps, of up to 0.3 eV, and an optical one of 0.75 eV. A zero can also be false where the real crystal has a lower symmetry."}, "notes": ["The calculation keeps the crystal's symmetry, so it could miss a gap that needs orbitals or charges to order, or atoms to pair."], "structure": {"cell": {"a": 6.734, "b": 10.801, "c": 7.378, "beta": 112.92}, "sites": [["Au", "4g", 0, 0.1825, 0], ["P", "4i", 0.4624, 0, 0.8353], ["Se", "4i", 0.2286, 0, 0.215], ["Se", "8j", 0.2191, 0.3331, 0.2783]], "relaxed_in": "r²SCAN+rVV10", "starting_structure": "a calculated one from the Open Quantum Materials Database"}, "values": {"band_gap_eV": 0.0, "band_gap_with_spin_orbit_eV": 0.0}, "ground_state": {"method": "r²SCAN+rVV10", "program": "dft", "energy_above_hull_meV_per_atom": 25, "band_gap_eV": 0.0, "band_gap_with_spin_orbit_eV": 0.0, "magnetic_order": "none"}, "notes_on_the_results": {"notes": ["The bands touch, cross or nearly do, so any gap is under 0.05 eV.", "The band edges aren't followed once the gap has closed, so how far the bands overlap or have crossed is unknown.", "When HSE06 is made self-consistent with spin–orbit coupling, any gap is still under 0.05 eV."]}, "run_times": {"this_property": ["HSE06 single point with band energies (10 atoms, 63 k-points, bands at 7 k-points): 35 s on 16 vCPUs (AMD EPYC).", "HSE06+SOC single point with band energies (10 atoms, 63 k-points, bands at 3 k-points): 4.4 min on 32 vCPUs (AMD EPYC).", "Together these used 2.5 vCPU-hours."]}}